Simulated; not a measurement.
{"formula": "K2CuTe2", "space_group": "C2/m", "property": "orbital make-up of the electronic states", "method": {"name": "r²SCAN+rVV10, with Löwdin's projections of the states", "program": "our DFT code", "known_error": "In our tests on 61 crystals, our DFT code and VASP agreed within 0.05 eV on a centre and 1 point on a share nine times in ten, but another choice of orbitals often changes a share by 10 to 60% of itself, and typically moves a centre by 0.1 eV, or by 0.3 for an early metal's d and 0.7 for a metal's p."}, "notes": ["Our DFT code projects the states on free atoms' orbitals, made orthogonal by Löwdin's method, and our own script averages over energy, so counts and shares are approximate.", "A shell's centre is the mean energy of the middle 80% of its filled states, over all its element's atoms, and its marks are the means around their 10% and 90% points. Its count includes its share of the bonds, so a formally empty shell has one too.", "Energies are from the Fermi level, and states are counted down to −12 eV, or −17 for K 3p, Te 5s and Te 5p. A shell may have gaps between its marks, so its centre is a mean and needn't be a level. Weight in a distant band can pull a mark far out, and the centre too.", "Densities of states are of both spins, and are converged to about 5%, except beside narrow peaks and in dips. Those at the Fermi level are averaged over about 0.1 eV, so beside a steep edge they take in its tail.", "The empty d shell of K isn't projected on, though those of Ca, Sr and Ba are. So the other atoms' figures take in part of that weight, and can read up to about a fifth higher than they would beside one of those three.", "The rest of the states lies in shells that aren't named, such as most elements' outer s, or in no orbital, as between the atoms. Most metals' empty p shells aren't projected on, so their neighbours' counts and shares take in part of that weight.", "These states are calculated without spin–orbit coupling, which would split Te 5p."], "values": {"filled_shells": {"K 3p": {"electrons_per_atom": 6.0, "centre_eV": -14.17, "lower_mark_eV": -14.4, "upper_mark_eV": -14.0}, "Cu 3d": {"electrons_per_atom": 9.8, "centre_eV": -2.58, "lower_mark_eV": -3.4, "upper_mark_eV": -1.3}, "Te 5s": {"electrons_per_atom": 1.8, "centre_eV": -10.57, "lower_mark_eV": -11.1, "upper_mark_eV": -8.9}, "Te 5p": {"electrons_per_atom": 4.9, "centre_eV": -1.94, "lower_mark_eV": -3.8, "upper_mark_eV": -0.6}}, "states_at_the_fermi_level_per_eV_per_atom": 0.28, "mean_states_per_eV_per_atom_in_ranges_from_the_fermi_level": {"−1.5 to 0 eV": 0.79, "−0.3 to 0 eV": 0.25, "0 to 0.3 eV": 0.34, "0 to 1.5 eV": 0.13}, "shares_at_the_fermi_level_percent": {"Te 5p": 78, "Cu 3d": 15, "Te 5s": 2, "the rest": 5}, "states_at_the_fermi_level_per_eV_per_atom_of_its_element": {"Cu 3d": 0.21, "Te 5s": 0.011, "Te 5p": 0.54}}, "structure": {"cell": {"a": 12.937, "b": 4.24, "c": 12.72, "beta": 109.59}, "sites": [["K", "4i", 0.0783, 0, 0.4037], ["K", "4i", 0.3313, 0, 0.8701], ["Cu", "4i", 0.4007, 0, 0.1959], ["Te", "4i", 0.0618, 0, 0.8879], ["Te", "4i", 0.3317, 0, 0.3534]], "relaxed_in": "r²SCAN+rVV10", "starting_structure": "a calculated one from the Alexandria database"}, "ground_state": {"method": "r²SCAN+rVV10", "program": "our DFT code", "energy_above_hull_meV_per_atom": 45, "magnetic_order": "none"}, "notes_on_the_results": {"notes": ["Within 1.5 eV of the Fermi level the density of states, per eV and atom and averaged over about 0.1 eV, is highest (1.38) at −0.85 eV. It stays above half of that from −1.68 to −0.58 eV, which reaches beyond those 1.5 eV. Within 1.5 eV of the Fermi level it is lowest (0.000) at the upper end of that range."]}, "run_times": {"this_property": ["Our DFT code, r²SCAN+rVV10 single point with density of states (10 atoms, 9×9×9 k-mesh, 17×17×17 k-mesh for the density of states): 8.2 min on 16 vCPUs (AMD EPYC)."]}}